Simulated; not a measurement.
{"formula": "Hg6Si2O7", "space_group": "C2/m", "property": "refractive index and optical absorption", "method": {"name": "r²SCAN by independent particles, moved to HSE06's gap, without excitons, local fields, phonons or spin–orbit coupling", "program": "dft", "known_error": "In our tests on 54 crystals with direct gaps over 1.2 eV, it missed the refractive index measured below the gap by 3% on average, while Abbe numbers were about a quarter too high, and absorption near the edge was often only half the measured."}, "notes": ["If p, d or f levels of Hg form a band edge, spin–orbit coupling mixes them, which can brighten a weak or forbidden transition, though not one that parity forbids, and can shrink the spread between polarisations.", "The onsets share the error of HSE06's gap. In our tests on 150 semiconductors to which it gave 1 to 4 eV, HSE06 missed the measured gap by 0.3 eV on average, and was up to about 1 eV too narrow in ionic ones.", "Coordinates of k are in the reciprocal axes of the conventional cell.", "The remaining notes are on the crystal's structure and ground state.", "The gap in r²SCAN is typically 20 to 30% too narrow, by our tests."], "caution": "Some of these results are doubtful; see the notes after them.", "values": {"refractive_index_at_long_wavelengths": 2.28, "electronic_permittivity": 5.19, "refractive_index_at_589_nm": 2.43, "refractive_index_at_589_nm_by_polarisation": {"along b": 2.23, "at 4° from c": 2.31, "nearly perpendicular to the bc plane": 2.7}, "birefringence_at_long_wavelengths": 0.403, "birefringence_at_589_nm": 0.473, "abbe_number": null, "onset_of_direct_absorption_at_1_per_μm_eV": 2.78, "onset_above_band_gap_eV": 0.42, "onset_of_direct_absorption_at_10_per_μm_eV": 3.6, "direct_absorption_at_589_nm_per_μm": 0, "efficiency_of_an_ideal_solar_cell_0.5_μm_thick_by_direct_absorption_percent": 5.7}, "measured": ["Measured: refractive index 2.1 (at 589 nm, least principal value).", "Measured: refractive index 2.58 (at 589 nm, greatest principal value)."], "structure": {"cell": {"a": 11.818, "b": 7.634, "c": 6.1, "beta": 111.57}, "sites": [["Hg", "4i", 0.3853, 0, 0.9528], ["Hg", "8j", 0.116, 0.26, 0.5831], ["Si", "4i", 0.1474, 0, 0.1031], ["O", "2a", 0, 0, 0], ["O", "4i", 0.1944, 0, 0.8805], ["O", "8j", 0.1937, 0.1766, 0.262]], "relaxed_in": "r²SCAN", "starting_structure": "a measured one from the Crystallography Open Database"}, "ground_state": {"method": "r²SCAN", "program": "dft", "energy_above_hull_meV_per_atom": 0, "magnetic_order": "none"}, "notes_on_the_results": {"notes": ["Every transition is moved up by 0.64 eV, which makes the least direct gap 2.76 eV, as in HSE06. The band gap in HSE06 is 2.36 eV, and without phonons nothing is absorbed between the two.", "The transition across r²SCAN's least direct gap, at a point near k = (0.6, 0, 0.08), is weak: its Kane energy 2|p|²/m is 0.35 eV, as a mean over polarisations. The first transition at that point whose mean Kane energy is 1 eV or more lies 1.52 eV higher.", "Some polarisation reaches 1 per μm at 2.76 eV, and at 3.22 eV all of them do, a spread of 0.46 eV. The first polarisation lies along b and the last nearly perpendicular to the bc plane, 90° apart.", "Up to 10 eV, the mean ε₂, smoothed, has a peak of 7.0 at 5.2 eV.", "The mean index rises by 0.1433 from 656 to 486 nm, for an Abbe number of 10.0, which doesn't count, since with phonons the crystal would absorb some of that light across its indirect gap.", "Sunlight (AM1.5G) offers 8.0 mA/cm² above the band gap of 2.36 eV, of which a film 500 nm thick on a mirror, with no reflection at its front, absorbs 3.1 by direct transitions. With only the radiative loss of a perfect absorber with that gap, a film's efficiency would be 5.7%. With so indirect a gap a real film also absorbs with a phonon's help, as silicon does, and could be far more efficient."]}, "run_times": {"this_property": ["HSE06 single point with band energies (15 atoms, 36 k-points, bands at 7 k-points): 23 s on 16 vCPUs (AMD EPYC).", "r²SCAN single point with independent-particle optics, 2 runs (15 atoms, 64 k-points): 24 s (1 k-point for the optics, 24 empty bands) and 12 min (52 empty bands) on 4 vCPUs (AMD EPYC).", "Together these used 55 vCPU-minutes."]}}